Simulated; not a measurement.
{"formula": "NbSi", "space_group": "Cmcm", "property": "surface energy and work function", "of": {"face": "(0 0 1)", "termination": "NbSi, with NbSi at 1.86 Å beneath it as cut"}, "method": {"name": "r²SCAN on a slab", "program": "dft", "known_error": "In our r²SCAN tests, work functions were 0.2 eV too low on average and up to 0.7 (37 faces of 16 crystals), and five elements' mean surface energies within 21% of measurement; compounds' are untested."}, "notes": ["The surface stress is rough: in our test on one face of a metal, it went from 0.8 to 1.9 N/m with the mesh and the thickness.", "The slab is bare and stoichiometric. A learned potential (PET-OMat) chose its cut and starting positions, from which r²SCAN relaxed it. A reconstruction may have been missed, and no other thickness was tried."], "structure": {"cell": {"a": 3.511, "b": 9.408, "c": 3.716}, "sites": [["Nb", "4c", 0, 0.1418, 0.25], ["Si", "4c", 0, 0.4205, 0.25]], "relaxed_in": "r²SCAN", "starting_structure": "a calculated one from the Alexandria database", "slab": {"atoms": 16, "thickness_A": 14.9, "surface_cell": {"a": 3.51, "b": 5.02, "gamma": 110.5}}}, "values": {"surface_energy_J_per_m2": 1.98, "work_function_eV": 4.35, "tensile_surface_stress_averaged_over_directions_N_per_m": 1.9, "outer_atoms_move_out_from_slab_middle_A": {"Nb": -0.28, "Si": 0.18}}, "ground_state": {"method": "r²SCAN", "program": "dft", "energy_above_hull_meV_per_atom": 41, "magnetic_order": "none"}, "notes_on_the_results": {"notes": ["The cut breaks 24.2 Nb–Si (2.62 Å), 18.2 Nb–Nb (3.25 to 3.27 Å) and 6.1 Si–Si (2.39 Å) bonds per nm², for the two new faces together.", "Another cut of this face gives 1.96 J/m²."]}, "run_times": {"this_property": ["The learned potential PET-OMat, first guess at the structure, which DFT may not use (4 atoms): 7 s on 4 vCPUs (AMD EPYC).", "The learned potential PET-OMat, screening and relaxations of candidate slabs, 3 runs (at most 112 atoms): from 24 s (1 face) to 63 s (13 faces) on 16 vCPUs, summing to 1.9 min.", "r²SCAN relaxation in a fixed cell (24 atoms, 64 k-points, cell with vacuum, 6 steps): 4 s on one H100 GPU.", "r²SCAN single point (24 atoms, 121 k-points, cell with vacuum): 18 s on 16 vCPUs (AMD EPYC).", "r²SCAN single point, 2 runs (4 atoms): 21 s (3,360 k-points) and 34 s (3,267 k-points) on 4 vCPUs (Intel Xeon).", "r²SCAN relaxation in a fixed cell, 4 runs (cell with vacuum): from 14 s (12 atoms, 110 k-points, 4 steps) to 59 s (32 atoms, 48 k-points, 6 steps) on 16 vCPUs (AMD EPYC), summing to 1.8 min.", "r²SCAN single point, 6 runs: from 12 s (8 atoms, 1,694 k-points) to 51 s (32 atoms, 88 k-points, cell with vacuum) on 16 vCPUs (AMD EPYC), summing to 2.1 min.", "r²SCAN single point (4 atoms, 4,608 k-points): 22 s on 4 vCPUs (AMD EPYC).", "Together these used 1.7 vCPU-hours and 4 s of an H100.", "These runs were for 5 cuts of its faces together."]}}